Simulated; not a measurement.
{"formula": "MgAl2SiN4", "space_group": "I-42m", "property": "point defect", "of": {"defect": "Be on Al's site"}, "method": {"name": "HSE06 supercell at one k-point, with the atoms held where r²SCAN left them after a search in PBEsol, and corrected for its size", "program": "VASP 6.6.1, with our DFT code for the band gap and the permittivities, and pydefect 0.10.1 for the correction", "known_error": "Only two deep acceptors' levels were checked, which were 0.06 and 0.13 eV deeper than measured; it binds localised holes less deeply than our study in r²SCAN, by up to 2 eV in the widest gaps."}, "notes": ["Charges from +3 to −1 were calculated, in a supercell of 80 atoms whose images lie 9.5 Å apart. There, at one mean-value k-point, away from Γ, VASP relaxed 18 defect structures with PBEsol, and then, with r²SCAN, the best at each charge that the defect held. A relaxation stops, often at its first step in the second functional, once it is predicted to gain under 4 meV more in the first or 8 meV in the second, and that gain is counted. One that runs out of steps may have up to 50 meV left. The size correction (after Kumagai and Oba) uses a static permittivity of 7.8 to 8.6 by axis.", "Each charge's spin was chosen at a k-point that splits degenerate levels, and in PBEsol unless another came close there, so a higher one may be the true one. Only the nearest neighbours are listed, so longer bonds may be left out.", "The remaining notes are on the crystal's structure and ground state.", "The gap in r²SCAN is typically 20 to 30% too narrow, by our tests."], "caution": "Some of these results are doubtful; see the notes after them.", "structure": {"cell": {"a": 4.466, "c": 8.417}, "sites": [["Mg", "2a", 0, 0, 0], ["Al", "4d", 0, 0.5, 0.25], ["Si", "2b", 0, 0, 0.5], ["N", "8i", 0.2211, 0.2211, 0.3737]], "relaxed_in": "r²SCAN", "starting_structure": "a calculated one from the Alexandria database"}, "values": {"host_band_gap_eV": 4.48, "stable_charges": null, "transition_levels": [{"charges": "+1/0", "above_valence_band_eV": null, "below_conduction_band_eV": null}, {"charges": "0/-1", "above_valence_band_eV": 0.9, "below_conduction_band_eV": 3.59}]}, "ground_state": {"method": "r²SCAN", "program": "our DFT code", "energy_above_hull_meV_per_atom": 43, "magnetic_order": "none"}, "notes_on_the_results": {"notes": ["VASP then ran HSE06 on five of the defect's structures and on the perfect cell, with the atoms held. Those are the states that were stable in r²SCAN or might become so, and the hybrid hasn't tested any other charge. The valence-band top is the perfect cell's highest level, moved by r²SCAN's step from its k-point to the true top, and the gap of 4.5 eV is HSE06's by our DFT code.", "The study in r²SCAN has these doubts. At a charge of +2, but for the move of the valence-band top to HSE06's, holes are bound hardly more deeply than in the perfect crystal, if at all, and may lie on the host. So that charge isn't counted. At a charge of +1, but for the move of the valence-band top to HSE06's, holes are bound hardly more deeply than in the perfect crystal, if at all, and may lie on the host. So that charge isn't counted. By this method a hole also traps itself in the perfect crystal, by 0.37 eV, so no more than the rest of its depth binds it to the defect. Whether a charge more positive than 0 is stable isn't known, since that turns on an energy that this method can't give. The hybrid ran only on its structures, so a level beside a charge of +2 and +1 isn't settled here either.", "As the Fermi level rises through the gap, the defect's charge seems to go from +1 to 0, then −1. (+1/0) isn't settled, and came out 0.35 eV above the valence-band top and 4.13 eV below the conduction-band bottom. (0/−1) lies 0.90 eV above the valence-band top and 3.59 eV below the conduction-band bottom.", "Counting from the valence-band top, the study from r²SCAN's energies, in the same gap, has (+2/+1) at 0.15 eV; (+1/0) unsettled at 0.54 eV; (0/−1) at 1.22 eV. That study's energy at a charge of 0 isn't plain r²SCAN's, whose self-interaction tends to spread a carrier. The trapped hole's energy is taken from its orbital, as calculated in the same structure without that carrier. Not all of that study's levels are settled.", "At a charge of −1, it has 4 N at 1.83 to 1.85 Å, where Al had 4 N at 1.90 Å. At a charge of 0, with one unpaired electron and 58% of the atoms' spin on one N, it has 4 N at 1.80 to 1.95 Å, where Al had 4 N at 1.90 Å. At a charge of +1, with two unpaired electrons and 54% of the atoms' spin on two N, it has 4 N at 1.79 to 1.88 Å, where Al had 4 N at 1.90 Å.", "At a charge of +2, HSE06 leaves a force of 0.9 eV/Å, net of any in the perfect cell, on an atom of a localised state that misses being stable by 0.22 eV, so that state might gain up to some tenths of an eV by relaxing. With self-interaction taken out, the study in r²SCAN traps a hole 1.22 eV from the valence-band top, at a charge of 0. Methods can differ by half an eV or more on such a carrier, even on one structure.", "HSE06 often makes so wide a gap too narrow, by a few tenths of an eV or, in the widest, by over 2 eV, so levels may lie further from one edge or both than is given, and one just inside the true gap may be missed."]}, "run_times": {"this_property": ["Our DFT code, r²SCAN single point (8 atoms, 5×5×5 k-mesh): 6 s on 4 vCPUs (AMD EPYC).", "Our DFT code, HSE06 single point with band energies (8 atoms, 75 k-points, bands at 4 k-points): 20 s on 16 vCPUs (AMD EPYC).", "Our DFT code, r²SCAN single point with band energies (8 atoms, 245 k-points, bands at 4 k-points): 7 s on 4 vCPUs (AMD EPYC).", "Our DFT code, r²SCAN DFPT Γ-point phonons, permittivity and Born charges with their ground state (8 atoms, 5×5×5 k-mesh, further k-points of its own for the field's response): 16 s on 4 vCPUs (Intel Xeon 6975P-C).", "pydefect, finite-size charge corrections, 27 runs: 2 to 3 s each on 4 vCPUs (AMD EPYC), summing to 67 s.", "Its runs, timed or not, include those on the perfect crystal, and the semilocal search for the defect's structures."]}}